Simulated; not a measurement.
{"defect": "a vacancy of O", "passivant": "N", "place": "2.7 Å into the SnO from interface 1, SnO(001) under amorphous Al₂O₃", "stack": "amorphous Al₂O₃ on SnO(001)", "series": ["the passivants of one O vacancy (at O89, a vacancy of O) in a stack of amorphous Al₂O₃ on SnO(001), by the passivant"], "model": "The clean cell has 221 atoms and is 10.7 × 10.7 Å in the plane. It repeats 15 Å of SnO and 13 Å of amorphous Al₂O₃, with no vacuum. The periodic stack has 15 Å of SnO(001), at its own lattice, and 13 Å of amorphous Al₂O₃, with two abrupt interfaces and no hydrogen. The glass was melted and quenched between the crystal's faces, with springs to keep the crystal whole, on the learned potential NEP89, and then annealed on the learned potential PET-MAD, while a restraint kept the layers from polarising along the normal. This one was chosen from 8 that r²SCAN+rVV10 relaxed, by their energies, gaps, built-in fields and odd coordinations. r²SCAN+rVV10 aged it by keeping whichever of 350 local disturbances lowered it, and relaxed its atoms and its period. Every Sn keeps its four O neighbours, and the outer ones' lone pairs face the glass. Three of those bond to Al, at 2.65 to 2.96 Å, and no other bond crosses. The disorder of so small a cell leaves a built-in field of about 0.2 V/nm in the SnO, in r²SCAN+rVV10. It is one model of many possible local structures.", "method": "Plane-wave PAW DFT in our DFT code, with waves that fade out about a cutoff of 510 eV and end at 561, the one k-point (¼, ¼, ¼) and 0.01 eV of Gaussian smearing. The meta-GGA r²SCAN and the screened hybrid HSE06 each relaxed all the atoms, at a fixed lattice. In this stack r²SCAN has rVV10 and HSE06 has D3(BJ), and the others have no dispersion. The learned potential PET-MAD, which knows no charge, relaxed 64 starts of the bare defect and 50 with the passivant, and proposed their forms. Rough neutral single points, and then the relaxed states' orbitals, suggested which charges could be stable with the Fermi level between about -0.2 and 1.2 eV on HSE06's scale below. No charge past ±4 was tried, nor past ±2 in a cell that differs from the clean one only by an O atom or an added H. r²SCAN relaxed the likeliest forms, and any that were built by rule, with the charge +2, +1, 0, −1 or −2 when bare and 0 or −1 with the passivant. In each charge that the bare defect or the passivated one held, it also relaxed any new form among the lowest two that another learned potential found from those forms and 32 or more distortions. For the bare and the passivated defect that search had two rounds, whose starts and forms are counted together, repeats included. The second had more and other distortions, and handed up to twice as many forms to r²SCAN. In the end each charge's Gaussian was moved across the layers from the defect's centre, by its fitted dipole over that charge and by 4 Å at most. The dipole was fitted again there, and that correction is the one used unless it gave a lower energy. The forms were then ranked again. HSE06 relaxed the lowest of them, and further starts. Each charge's lowest state was then solved again with a free spin and a search for lower electronic states. A charge counts only if it stays at the defect, and its periodic images are removed by this study's own solution of Komsa and Pasquarello's model for layered dielectrics. The single points are only of the charges that HSE06 holds. So small a cell can't show a shallow level. A layer's band edges are calculated apart, in the same functional on a k-mesh, and lined up by the potential at its inner atoms. They are the bulk material's, and lack a thin layer's confinement, though a monolayer's are those of the lone sheet. A crystal's have r²SCAN's shift from spin–orbit coupling, which nothing else has, and a glass's lie in the tails of its bands. No energy has vibrations or temperature.", "known_errors": "Against 10 measured activation energies of H₂'s reaction with dangling bonds and of the H's loss, with zero-point terms, HSE06 was 0.35 eV off on average (16% of their size). That missed our marks, but beat predicting no change between like cases. The others' mean misses were: HISS 0.36 eV (17%), r²SCAN 0.39 eV (18%). At the Si and Ge of a channel, its barriers counted from H₂ in the gas were on average 0.33 eV too low (21%), and its energies to free an H atom 0.48 eV too high (18%). Some of the measured barriers count from H₂ dissolved in the oxide, which could move that first error by 0.1 eV (6%) either way. Those are all in Si, SiGe, SiC or SiO₂, and no other material's, passivant's or step's energy was checked. r²SCAN's anharmonic X–H stretches were on average 2.6% from 12 measured ones, some of them on free surfaces. That failed our check, as it did no better between like cases than predicting no change. Against 10 measured levels of dangling bonds at Si and SiC under SiO₂, HSE06 was 0.58 eV off on average (28% of the gap). That failed our check, as it did no better between like cases than predicting no change. On Si its +1/0 levels were on average 0.31 eV too low (28%), and its 0/−1 levels 0.13 eV too high (12%). On SiC those of a C adatom over a second-layer C, which may not be the measured centre, were 2.01 eV too high (62%). Against 46 measured levels of main-group defects in bulk crystals, placed in the middle of such stacks' channels, HSE06 gave a value for 43, and was 0.13 eV off on average (7% of the gap). That missed our marks, but beat predicting no change between like cases. Against 24 measured levels of transition metals placed likewise, HSE06 was 0.18 eV off on average (13% of the gap). That passed our check. Against 9 measured levels in insulators, which are less surely assigned, HSE06 gave a value for 7, and was 0.54 eV off on average (8% of the insulator's calculated gap), mostly too low. That missed our marks, but beat predicting no change between like cases. Against 36 measured valence offsets at insulators, HSE06 was 0.73 eV off on average (36% of their size), mostly too low. That missed our marks, but beat predicting no change between like cases. HSE06's isotropic hyperfine couplings were a median of 22% from 9 measured ones. That missed our marks, but beat predicting no change between like cases. A 4×4 k-mesh moved r²SCAN's formation energies of seven defects by up to 0.03 eV (about 1%) in a stack on Si that is 12 Å wide, and a Si vacancy's by 0.18 eV (about 5%) in one of 11 Å. The search for forms had one round unless the method says two, and it can miss a lower one, above all in a glass. After one round, a harder search put some charge over 0.1 eV lower in r²SCAN in 18 of 70 random defects, by 0.55 eV on average (19% of those formation energies) and up to 1.3. After two, a third round did so in 8 of 50 others, by 0.47 eV on average (23% of those formation energies) and up to 1.0. A state with fewer than two unpaired electrons had our DFT code's light search for lower electronic states, and its standard one lowered none of 180 such states. In 139 defects, VASP's r²SCAN levels on the same structures differed by 0.02 eV on average (0.8% of the first layer's HSE06 gap). In 73 cases drawn at random, a wider search from another seed found a passivated form over 0.1 eV lower in r²SCAN for 21, by up to 3.44 eV (74% of its binding energy). In 69 cases, VASP's r²SCAN binding energy on the same structures differed by 0.03 eV on average (0.5%).", "notes": ["Bare: In HSE06 these atoms have left their sites in the clean stack, by up to 3.7 Å: in charge +2 and +1, Sn43. The energies and levels of such a charge include that rearrangement.", "Bare: At a level outside the gap of SnO, one of the two charges would in time give its carrier to those bands. It stays at the defect here, since this thin cell's gap is wider or its own atoms hold it.", "With the passivant: None of the other charges that were tried gave HSE06 a deep level in that range. This cell can't show a shallow level."], "conventions": "Edges, levels and orbitals count from each functional's own valence edge of SnO, where that layer comes nearest to the bare defect. A built-in field makes that edge vary with depth, which moves any energy that changes the charge. A binding energy is what it takes to remove the passivant, and a reaction energy is negative where passivation gives energy off. An energy at an edge or at mid-gap has the Fermi level there in SnO, and each defect in its lowest held charge. Atoms keep their numbers in the clean stack, added ones follow those, and z runs across the layers. Each near atom is at its periodic image nearest the defect, so a bond may cross the cell's edge. An IAO charge is an atom's charge in our DFT code's intrinsic atomic orbitals.", "band_edges_eV": {"HSE06": {"SnO": {"valence": 0.0, "conduction": 0.24}, "amorphous Al₂O₃": {"valence": -3.05, "conduction": 2.38}}, "HISS": {"SnO": {"valence": 0.0, "conduction": 0.4}, "amorphous Al₂O₃": {"valence": -3.66, "conduction": 2.85}}, "TASK": {"SnO": {"valence": 0.0, "conduction": 0.43}, "amorphous Al₂O₃": {"valence": -2.65, "conduction": 3.46}}, "r²SCAN": {"SnO": {"valence": 0.0, "conduction": -0.01}, "amorphous Al₂O₃": {"valence": -2.4, "conduction": 1.9}}, "G₀W₀ from HSE06, in the bulk crystal, on HSE06's scale, with no like correction to the defect's levels": {"known_error": "G₀W₀'s edges aren't shown to be better than the hybrids'. It has no vertex terms or vibrations, its gap of Si is 1.41 eV, or 26% over the 1.12 measured at room temperature, and a start from r²SCAN made seven crystals' gaps 6 to 15% narrower.", "SnO": {"valence": -0.73, "conduction": 0.07}}}, "effect on the gap of SnO": {"bare, it has the charge +2 across the gap, as a fixed charge or an ionised donor; with the passivant, it has the charge −1 across the gap, as a fixed charge or an ionised acceptor": ["HSE06", "HISS"]}, "lowest_held_charges_as_the_Fermi_level_rises_through_that_gap": {"bare": {"HSE06": ["+2"], "HISS": ["+2"], "TASK": ["+2", "0"], "r²SCAN": ["+2"]}, "passivated": {"HSE06": ["−1"], "HISS": ["−1"], "r²SCAN": ["−1"]}}, "charge_transition_levels_eV": {"passivated": "No deep level was found."}, "agreement_of_the_functionals": {"spread_of_the_binding_energy_at_mid-gap": "0.81 eV, or 17% of HSE06's binding energy", "all_give_the_reaction_with_the_elements_one_sign": false, "all_give_one_effect_on_the_gap": true}, "bare_at_mid-gap_in_HSE06": [{"charge": "+2", "net_spin_moment_mu_B": 0, "atoms": [{"atom": "Sn43", "bonds_angstrom": {"O200": 2.101, "O174": 2.132, "Sn44": 3.185}, "bond_angles_degrees": [92.8, 97.2, 121.6], "iao_charge": 0.91, "iao_charge_in_the_clean_stack": 0.92}, {"atom": "Sn34", "bonds_angstrom": {"O83": 2.112, "O96": 2.117, "O88": 2.121}, "bond_angles_degrees": [76.2, 79.5, 106.9], "iao_charge": 0.85, "iao_charge_in_the_clean_stack": 0.83}, {"atom": "Sn37", "bonds_angstrom": {"O86": 2.12, "O84": 2.122, "O68": 2.132}, "bond_angles_degrees": [76.1, 77.6, 107.5], "iao_charge": 0.84, "iao_charge_in_the_clean_stack": 0.83}, {"atom": "Sn44", "bonds_angstrom": {"O83": 2.012, "O86": 2.052, "O87": 2.096, "Sn43": 3.185}, "bond_angles_degrees": [85.8, 87.9, 91.4, 103.0, 122.9, 145.7], "iao_charge": 1.01, "iao_charge_in_the_clean_stack": 0.9}, {"atom": "Sn33", "bonds_angstrom": {"O94": 2.097, "O96": 2.119, "O81": 2.215}, "bond_angles_degrees": [75.1, 87.9, 109.6], "iao_charge": 0.87, "iao_charge_in_the_clean_stack": 0.83}, {"atom": "O70", "bonds_angstrom": {"Sn38": 2.081, "Sn47": 2.096, "Sn41": 2.217}, "bond_angles_degrees": [107.2, 119.8, 122.7], "iao_charge": -0.85, "iao_charge_in_the_clean_stack": -0.84}, {"atom": "Sn36", "bonds_angstrom": {"O84": 2.093, "O94": 2.102, "O71": 2.191}, "bond_angles_degrees": [74.6, 88.9, 106.4], "iao_charge": 0.86, "iao_charge_in_the_clean_stack": 0.83}, {"atom": "O67", "bonds_angstrom": {"Sn39": 2.067, "Sn45": 2.124, "Sn46": 2.228}, "bond_angles_degrees": [106.2, 121.0, 125.8], "iao_charge": -0.85, "iao_charge_in_the_clean_stack": -0.84}], "distances_across_the_defect_angstrom": {"Sn43–Sn44": 3.18, "Sn34–Sn44": 3.84, "Sn37–Sn44": 3.93, "Sn34–Sn37": 4.11, "Sn43–Sn37": 4.91, "Sn43–Sn34": 5.94}, "new_bonds_angstrom": {"Sn43–Sn44": 3.18, "Sn43–O174": 2.13, "Sn43–O200": 2.1}, "broken_bonds_angstrom": {"Sn33–O70": 2.68, "Sn36–O67": 2.82, "Sn38–O86": 2.93, "Sn39–O83": 3.07, "Sn43–O84": 4.44, "Sn43–O94": 6.03, "Sn43–O96": 5.82, "Al99–O209": 2.93}, "largest_move_of_a_host_atom_angstrom": {"within 5 Å": 3.73, "beyond": 0.62}, "localised_orbitals": [{"eV": 0.94, "spin": "both", "filling": 0.0, "share_on_the_near_atoms": 0.61, "largest_shares": {"Sn43": 0.32, "Sn44": 0.13, "O87": 0.05}}, {"eV": 1.22, "spin": "both", "filling": 0.0, "share_on_the_near_atoms": 0.42, "largest_shares": {"Sn43": 0.1, "Sn37": 0.06, "Sn34": 0.06, "Sn44": 0.03}}, {"eV": 1.72, "spin": "both", "filling": 0.0, "share_on_the_near_atoms": 0.38, "largest_shares": {"Sn34": 0.08, "Sn43": 0.06, "Sn37": 0.05, "O83": 0.03}}], "included_correction_for_periodic_images_eV": 0.17}], "passivated_in_HSE06": [{"charge": "−1", "net_spin_moment_mu_B": 0, "atoms": [{"atom": "N222", "bonds_angstrom": {"Sn43": 2.14, "Sn34": 2.157, "Sn44": 2.165, "Sn37": 2.168}, "bond_angles_degrees": [105.9, 106.0, 106.3, 106.8, 107.3, 123.6], "iao_charge": -0.99}], "new_bonds_angstrom": {"Sn34–N222": 2.16, "Sn37–N222": 2.17, "Sn43–N222": 2.14, "Sn44–N222": 2.17}, "largest_move_of_a_host_atom_angstrom": {"within 5 Å": 0.19, "beyond": 0.12}, "included_correction_for_periodic_images_eV": 0.06, "near_atoms_angstrom": {"N222": [0.0, 0.0, 0.0], "Sn43": [1.37, 1.3, 1.01], "Sn34": [1.18, -1.29, -1.26], "Sn44": [-1.4, -1.29, 1.02], "Sn37": [-1.19, 1.27, -1.3], "O86": [-2.71, -0.09, -0.33], "O84": [0.17, 2.73, -0.16], "O83": [-0.25, -2.74, -0.16], "O96": [2.75, 0.02, -0.27], "O88": [2.42, -2.67, -0.1], "O68": [-2.52, 2.61, -0.18], "O94": [2.86, 2.74, -0.33], "O87": [-2.95, -2.77, -0.22], "Sn47": [-3.88, 1.24, 0.9], "Sn28": [-1.44, -1.29, -3.77], "Sn41": [3.92, -1.29, 1.0], "Sn27": [1.37, 1.4, -3.78]}}], "charges_tried_and_not_held_with_the_passivant": {"HSE06": {"0": "a hole lay in the stack's own filled states, wholly or in part"}, "r²SCAN": {"0": "a hole lay in the stack's own filled states, wholly or in part"}}, "run_times": ["r²SCAN relaxation in our DFT code (221 atoms): 80 s on 16 vCPUs (AMD EPYC).", "search of the defect's forms with the learned potential PET-MAD, 4 runs (220 to 221 atoms): 160 to 419 s each on 16 vCPUs (AMD EPYC, Intel Xeon).", "r²SCAN single point with a search for lower states in our DFT code (221 atoms): 106 s on 16 vCPUs (AMD EPYC).", "r²SCAN rough single points on the proposed forms in our DFT code, 9 runs (220 to 221 atoms): 61 to 185 s each on 16 vCPUs (AMD EPYC, AMD EPYC 9755, Intel Xeon, Intel Xeon 6975P-C).", "r²SCAN relaxation in our DFT code, 47 runs (220 to 221 atoms): 12 to 29 s each on one H100.", "relaxations with a learned potential, and not DFT, 8 runs (220 to 221 atoms): 7 to 12 s each on one shared H100.", "r²SCAN single point with a search for lower states in our DFT code, 4 runs (220 to 221 atoms): 12 to 13 s each on one H100.", "HSE06 relaxation in our DFT code (221 atoms): 338 s on 16 vCPUs (AMD EPYC).", "HSE06 single point with a search for lower states in our DFT code (221 atoms): 36 s on one H200.", "HSE06 relaxation in our DFT code, 8 runs (220 to 221 atoms): 16 to 33 s each on one H100.", "HSE06 single point with a search for lower states in our DFT code, 4 runs (220 to 221 atoms): 35 to 38 s each on one H100.", "HISS single point with a search for lower states in our DFT code, 4 runs (220 to 221 atoms): 49 to 52 s each on one H100.", "HISS single point with a search for lower states in our DFT code (221 atoms): 60 s on one H200.", "TASK single point with a search for lower states in our DFT code, 3 runs (220 atoms): 11 to 13 s each on one H100.", "TASK single point with a search for lower states in our DFT code (221 atoms): 124 s on 16 vCPUs (AMD EPYC).", "single point with HSE06+D3(BJ) in our DFT code (4 atoms): 22 s on 16 vCPUs (Intel Xeon)."]}